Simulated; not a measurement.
{"formula": "C12H14CdCl2N2", "space_group": "P2_1/c", "property": "spin–orbit splittings at the band edges", "method": {"name": "r²SCAN with spin–orbit coupling", "program": "dft", "known_error": "In our tests on 11 semiconductors with no atom heavier than tellurium, r²SCAN's split-off energies were typically 5% under the measured ones (in Carrier and Wei, arXiv:cond-mat/0403409), while its gaps are usually too narrow, and its spin splittings have had only one test against measurement (Sakano et al., arXiv:1205.3005)."}, "notes": ["The bands, and so the gap, were made self-consistent with spin–orbit coupling, with no atom moved.", "The crystal has an inversion, which with time reversal keeps every level twofold, so no band's spins are split.", "Coordinates of k are in the reciprocal axes of the conventional cell.", "The remaining notes are on the crystal's structure and ground state.", "The gap in r²SCAN+rVV10 is typically 20 to 30% too narrow, by our tests."], "values": {"r²SCAN_gap_without_the_coupling_eV": 3.76, "r²SCAN_gap_with_the_coupling_eV": 3.76, "valence_top_at": "Γ", "conduction_bottom_at": "zone-boundary point k = (0.5, 0, 0)", "valence_spin_splitting_meV": 0, "valence_spin_splitting_coefficient_α_eV_Å": 0, "conduction_spin_splitting_meV": 0, "conduction_spin_splitting_coefficient_α_eV_Å": 0}, "structure": {"cell": {"a": 3.79, "b": 14.585, "c": 11.398, "beta": 88.74}, "sites": [["N", "4e", 0.0087, 0.1563, 0.0525], ["H", "4e", 0.0717, 0.0891, 0.6403], ["H", "4e", 0.0143, 0.5721, 0.1119], ["H", "4e", 0.2279, 0.6979, 0.5989], ["H", "4e", 0.2499, 0.1254, 0.2069], ["H", "4e", 0.2982, 0.2095, 0.7697], ["H", "4e", 0.3609, 0.646, 0.1493], ["H", "4e", 0.4149, 0.5685, 0.031], ["Cd", "2a", 0, 0, 0], ["C", "4e", 0.0544, 0.1604, 0.614], ["C", "4e", 0.1107, 0.7219, 0.5185], ["C", "4e", 0.093, 0.685, 0.9925], ["C", "4e", 0.152, 0.1811, 0.1538], ["C", "4e", 0.1792, 0.228, 0.6876], ["C", "4e", 0.2284, 0.6145, 0.0757], ["Cl", "4e", 0.5104, 0.0339, 0.8419]], "relaxed_in": "r²SCAN+rVV10", "starting_structure": "a measured one from the Crystallography Open Database"}, "ground_state": {"method": "r²SCAN+rVV10", "program": "dft", "energy_above_hull_meV_per_atom": 148, "magnetic_order": "none"}, "notes_on_the_results": {"notes": ["Without the coupling, neither edge is a threefold level that lies clear of the other bands, so no split-off energy is given.", "The remaining notes are on the crystal's structure and ground state.", "Its volume ends 6% smaller than in the measured structure from which it began. The calculation leaves out thermal and zero-point expansion."]}, "run_times": {"this_property": ["r²SCAN single point, 2 runs (62 atoms): 8 s (16 k-points) and 17 s (64 k-points) on 16 vCPUs (AMD EPYC).", "r²SCAN single point with band energies, 2 runs (62 atoms, 16 k-points): 16 s (bands at 28 k-points) and 30 s (bands at 86 k-points) on 16 vCPUs (AMD EPYC).", "r²SCAN+SOC single point with band energies (62 atoms, 16 k-points, with a search for the band edges over many further k-points): 31 s on 16 vCPUs (AMD EPYC).", "Together these used 27 vCPU-minutes."]}}